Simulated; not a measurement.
{"step": "MoOCl3* → MoCl3* + O*", "face": "tetragonal MoSi₂(110)", "about": "Part of a network of reactions for the thermal atomic layer deposition of MoSi2 on itself. The slab was cut from the crystal at rev-vdW-DF2's lattice (a = 3.215, c = 7.867 Å), and is 6.8 Å thick, with its lowest 50% of atoms held and Mo and Si outermost. In rev-vdW-DF2 its surface energy is 8% above that of the lowest face that was tried, (112), at chemical potentials midway between those of the film's equilibria with its two neighbouring solids. In rev-vdW-DF2's tests of this slab with Cl, CO and an adatom, a finer k-mesh than the energies' moved an energy of adsorption by up to 0.005 eV (0.2%), a wider cell (where the site was the same) by 0.007 eV (0.3%), and more held layers by 0.04 eV (2.1%), where the percentages are of those energies' mean size. The film is taken to be this form of the crystal, though it may grow in another, or be amorphous.", "method": "Plane-wave PAW DFT in our DFT code. rev-vdW-DF2 made the structures and vibrations, from starts that learned potentials proposed, and r²SCAN+rVV10, optB88-vdW and RPBE are single points on those structures. optB88-vdW is close kin to rev-vdW-DF2, so their agreement shows little, and RPBE has no dispersion, so it binds large fragments too weakly. A star marks what is adsorbed. Each fragment is alone in its cell on a clean face, where a film that grows is crowded and rough. Energies are electronic, with no zero-point energy unless they say so. The slab is Mo28Si56, with its lowest 42 atoms held, in a cell of 1.25 nm² by 25 Å, with a dipole correction. Its k-mesh is 2×2 shifted for structures and 3×3 for energies, which are extrapolated from a Gaussian smearing of 0.2 eV. Each energy had a search for lower electronic states. rev-vdW-DF2's also tested for a magnet, and the other methods have spin only where it found one. Wavenumbers are with the slab held still, so by the reduced mass the stretch of a bond to one of its atoms is too low, by up to about half where that atom is much the lighter. Reactants and products are each at their lowest found, and apart, from runs that aren't among those timed here. For a metal complex that any cycle doses, a whole silane, H2, O2, O3 and N2O, that is only among the forms in which it lands from the gas. Free molecules and solids were relaxed in rev-vdW-DF2 too, in cells and meshes of their own, and each method has one cutoff for them and the slab. Atoms count as bonded within 1.22 times the sum of their covalent radii plus 0.1 Å, and hollows of different stacking aren't told apart.", "search": "The learned potential PET-MAD began 18 scans and 40 guesses with the bonds half made, and refined the lowest, which it also tried at 24 other places. Another learned potential climbed from 32 copies of the lowest tops. A second search began from a low pose of MoOCl3* that DFT had relaxed, and DFT also tried pulling that apart. DFT tried 3 of the lowest paths, and a lower one may exist. Moves between sites and conformers are taken to be faster than the step. One calculator jumped between all these structures, which is the likely cause of any warning on its trajectory's energy.", "known_errors": ["Against 15 barriers of small molecules on Ru, Rh, Ir and NiAl, derived from measurements (three are those of functionals that match molecular beams, one of them RPBE), the mean absolute error was 0.41 eV (46% of the mean size) in rev-vdW-DF2, 0.50 (55%) in r²SCAN+rVV10, 0.35 (39%) in optB88-vdW and 0.16 (18%) in RPBE. On average rev-vdW-DF2 put the 7 from the gas 0.56 eV (77%) too low, the 5 splittings on the surface 0.29 eV (31%) too low and the 3 recombinations 0.28 eV (22%) too high. In rev-vdW-DF2, 29 differences between them of over 0.2 eV (0.87 on average) were 58% off, and 86% had the right sign. So rev-vdW-DF2 missed our pass mark (0.2 eV and 25%, with differences under 50% off and 85% right in sign). RPBE met it. Trends between faces are barely tested. No measured case had a halogen, a precursor or a large ligand, or was on Mo or a silicide.", "In all 26 whole reactions that were checked against tabulated enthalpies (of metal halides, carbonyls and RuO₄), all four methods put the way from the gaseous precursor to the film too far uphill, by a mean 1.6 to 1.9 eV a molecule (47% to 57% of the mean size). Their spread doesn't show this error, and how it's shared among the steps is unknown.", "A random 162 steps were searched again on PET-MAD alone, about three times as hard and from another seed. In rev-vdW-DF2 its top was over 0.1 eV lower (about 14% of a typical barrier) in 24, and that much higher in 11. Only 10 of the lower ones were converged saddles that lead to the products, and those were at most 0.5 eV lower.", "As a test of the program alone, VASP made r²SCAN+rVV10 single points on the same structures for 1099 steps of smaller fragments without spin. Its barriers differed from our DFT code's by a mean 0.004 eV (0.6% of their mean size), and by at most 0.03."], "outcome": "On the lowest proposed path DFT found no saddle, and its start relaxed straight to the products. The top is no stationary point: DFT relaxed it with its reacting coordinates held where PET-MAD's path was highest, and with springs on any other bond within the adsorbate that was about to part.", "top_above_the_free_molecule_eV": {"rev-vdW-DF2": -3.9, "r²SCAN+rVV10": -4.31, "optB88-vdW": -3.89, "RPBE": -2.03, "range": "2.28 eV, 65% of their mean size (0.42 eV without RPBE)", "signs": "agree"}, "reaction_energy_eV": {"rev-vdW-DF2": 0.34, "r²SCAN+rVV10": 0.01, "optB88-vdW": 0.29, "RPBE": 0.25, "range": "0.33 eV, 148% of their mean size (0.33 eV without RPBE)", "signs": "too near zero to tell"}, "in_rev-vdW-DF2": {"apart": {"MoOCl3*": "Mo to 2 Mo and 2 Si; Cl to 1 Mo (×3); O to 1 Mo", "MoCl3*": "Mo to 2 Mo and 2 Si; Cl to 1 Mo (×3)", "O*": "O to 1 Mo and 2 Si"}, "along_the_path": {"top": {"eV_against_the_top_on_the_structures_mesh": 0.0, "parting_Mo1–O5_Å": 3.25, "bonded": "Mo to 2 Mo and 2 Si; Cl to 1 Mo (×3); O to 1 Mo and 2 Si"}, "after": {"eV_against_the_top_on_the_structures_mesh": -0.01, "parting_Mo1–O5_Å": 3.35, "bonded": "Mo to 2 Mo and 2 Si; Cl to 1 Mo (×3); O to 1 Mo and 2 Si"}}, "at_the_top": {"bonds_to_the_slab_Å": {"Mo1–Si(s)": [2.35, 2.51], "Mo1–Mo(s)": [2.98, 3.04], "Cl2–Mo(s)": [2.52], "Cl3–Mo(s)": [2.69], "Cl4–Mo(s)": [2.52], "O5–Si(s)": [1.79, 1.86], "O5–Mo(s)": [2.14]}, "own_bonds_Å": {"Mo1–Cl2": 2.4, "Mo1–Cl3": 2.61, "Mo1–Cl4": 2.4}, "bader_charge_e": -2.43, "bader_charges_e": {"Mo1": 0.77, "Cl2": -0.57, "Cl3": -0.58, "Cl4": -0.56, "O5": -1.5}, "work_function_eV": {"clean": 4.45, "with_it": 4.84}, "d_band_centre_of_the_bonded_atoms_when_clean_eV": -0.11, "moment_of_the_cell_μB": 1.74, "largest_move_of_a_slab_atom_Å": 0.24, "wavenumbers_cm-1": "66 68 86 97 114 128 180 194 199 201 282 322 325 368 499", "structure_Å": "Mo1 0.00 0.00 1.92; Cl2 -1.62 1.66 2.53; Cl3 -1.55 -2.04 2.41; Cl4 1.99 -1.22 2.48; O5 2.70 1.66 1.20; Si(s) -0.64 -0.87 -0.17; Si(s) 1.20 1.32 0.15; Mo(s) 1.93 -1.32 -0.03; Mo(s) -1.46 1.76 0.01; Mo(s) -2.33 -2.72 -0.07; Si(s) 3.70 0.69 0.09; Mo(s) 2.86 3.34 -0.12"}}, "notes": ["Another path has a saddle in rev-vdW-DF2, at +0.66 eV from this top."], "run_times": ["a search for a fragment's poses with the learned potential PET-MAD (89 atoms): 987 s on 16 vCPUs (Intel Xeon).", "a search for a step's saddles with the learned potential PET-MAD, 2 runs (89 atoms): 880 to 1,570 s each on 16 vCPUs (AMD EPYC, Intel Xeon).", "rev-vdW-DF2 search for a saddle and its ends in our DFT code, with the learned potential PET-MAD choosing the steps, 4 runs (89 atoms): 1,502 to 7,036 s each on 16 vCPUs (Intel Xeon).", "rev-vdW-DF2 relaxation of a slab in our DFT code (84 atoms): 23 s on 16 vCPUs (AMD EPYC).", "rev-vdW-DF2 single point on a slab in our DFT code, with a search for lower electronic states, 3 runs (84 to 89 atoms): 23 to 313 s each on 16 vCPUs (AMD EPYC).", "r²SCAN+rVV10 single point on a slab in our DFT code, with a search for lower electronic states, 2 runs (84 to 89 atoms): 89 to 219 s each on 16 vCPUs (AMD EPYC).", "optB88-vdW single point on a slab in our DFT code, with a search for lower electronic states, 2 runs (84 to 89 atoms): 34 to 239 s each on 16 vCPUs (AMD EPYC).", "RPBE single point on a slab in our DFT code, with a search for lower electronic states, 2 runs (84 to 89 atoms): 37 to 172 s each on 16 vCPUs (AMD EPYC).", "searches for saddles and their ends with a learned potential, and not DFT (89 atoms): 18 s on one shared H100.", "rev-vdW-DF2 force constants of an adsorbate by finite differences in our DFT code (89 atoms): 4,142 s on 16 vCPUs (Intel Xeon)."]}